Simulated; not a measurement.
{"formula": "MgCdZn2Se4", "space_group": "I-42m", "property": "electric field gradients and quadrupole couplings", "method": {"name": "r²SCAN+rVV10", "program": "dft", "known_error": "In our tests on 74 crystals, 83 quadrupole couplings of various elements lay typically 10% from the measured ones, and within 25% four times in five, though small ones can be far off."}, "notes": ["The gradients are for atoms at rest. Vzz is the tensor's principal value of largest size. A coupling is the size of eQVzz/h, for the isotope's tabulated quadrupole moment Q (Stone, IAEA, INDC(NDS)-0833, 2021).", "The remaining notes are on the crystal's structure and ground state.", "The gap in r²SCAN+rVV10 is typically 20 to 30% too narrow, by our tests."], "structure": {"cell": {"a": 5.796, "c": 11.768}, "sites": [["Mg", "2a", 0, 0, 0], ["Cd", "2b", 0, 0, 0.5], ["Zn", "4d", 0, 0.5, 0.25], ["Se", "8i", 0.2438, 0.2438, 0.1343]], "relaxed_in": "r²SCAN+rVV10", "starting_structure": "a calculated one from the Alexandria database"}, "values": {"sites": {"Mg": {"Vzz_1e21_V_per_m2": -0.6, "asymmetry": 0.0, "isotope": "25Mg", "quadrupole_coupling_size_MHz": 2.89, "highest_NQR_line_MHz": 0.867}, "Cd": {"Vzz_1e21_V_per_m2": -2.0, "asymmetry": 0.0}, "Zn": {"Vzz_1e21_V_per_m2": 0.97, "asymmetry": 0.0, "Vzz_axis": "along c", "isotope": "67Zn", "quadrupole_coupling_size_MHz": 2.85, "highest_NQR_line_MHz": 0.855}, "Se": {"Vzz_1e21_V_per_m2": -8.99, "asymmetry": 0.31}}}, "ground_state": {"method": "r²SCAN+rVV10", "program": "dft", "energy_above_hull_meV_per_atom": 22, "magnetic_order": "none"}, "run_times": {"this_property": ["r²SCAN+rVV10 single point with electric field gradients (8 atoms, 200 k-points): 13 s on 4 vCPUs (AMD EPYC)."]}}